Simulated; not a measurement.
{"formula": "MgCr2S4", "space_group": "Fd-3m", "property": "orbital make-up of the electronic states", "method": {"name": "r²SCAN, with Löwdin's projections of the states", "program": "our DFT code", "known_error": "In our tests on 61 crystals, our DFT code and VASP agreed within 0.05 eV on a centre and 1 point on a share nine times in ten, but another choice of orbitals often changes a share by 10 to 60% of itself, and typically moves a centre by 0.1 eV, or by 0.3 for an early metal's d and 0.7 for a metal's p."}, "notes": ["Our DFT code projects the states on free atoms' orbitals, made orthogonal by Löwdin's method, and our own script averages over energy, so counts and shares are approximate.", "A shell's centre is the mean energy of the middle 80% of its filled states, over all its element's atoms, and its marks are the means around their 10% and 90% points. Its count includes its share of the bonds, so a formally empty shell has one too.", "Energies are from the valence-band top, and states are counted down to −17 eV. A shell may have gaps between its marks, so its centre is a mean and needn't be a level. Weight in a distant band can pull a mark far out, and the centre too.", "The shares of the highest filled and the lowest empty state are means over any states that are degenerate with them. Those within 0.3 eV can differ, since a flatter band nearby can outweigh that state.", "The rest of the states lies in shells that aren't named, such as most elements' outer s, or in no orbital, as between the atoms. Most metals' empty p shells aren't projected on, so their neighbours' counts and shares take in part of that weight.", "The remaining notes are on the crystal's structure and ground state.", "r²SCAN can choose the wrong magnetic order, or give one to a crystal that really has none."], "caution": "The crystal's structure or ground state is in some doubt; see the notes after the results.", "values": {"filled_shells": {"Cr 3d": {"electrons_per_atom": 4.6, "centre_eV": -1.86, "lower_mark_eV": -4.9, "upper_mark_eV": -0.6}, "S 3p": {"electrons_per_atom": 4.9, "centre_eV": -2.63, "lower_mark_eV": -4.5, "upper_mark_eV": -0.7}}, "shares_within_0.3_eV_of_the_valence_band_top_percent": {"S 3p": 65, "Cr 3d": 32, "the rest": 2}, "shares_within_0.3_eV_of_the_conduction_band_bottom_percent": {"Cr 3d": 57, "S 3p": 27, "the rest": 16}, "shares_of_the_highest_filled_state_percent": {"S 3p": 64, "Cr 3d": 34, "the rest": 2}, "shares_of_the_lowest_empty_state_percent": {"Cr 3d": 56, "S 3p": 29, "the rest": 16}, "other_spins_edge_below_the_valence_band_top_eV": 0.21, "other_spins_edge_above_the_conduction_band_bottom_eV": 0.19, "top_and_bottom_have_opposite_spins": false}, "structure": {"origin_choice": 2, "cell": {"a": 10.179}, "sites": [["Mg", "8a", 0.125, 0.125, 0.125], ["Cr", "16d", 0.5, 0.5, 0.5], ["S", "32e", 0.2626, 0.2626, 0.2626]], "relaxed_in": "r²SCAN", "starting_structure": "a calculated one from the Materials Project"}, "ground_state": {"method": "r²SCAN", "program": "our DFT code", "energy_above_hull_meV_per_atom": 0, "magnetic_order": "ferromagnetic"}, "notes_on_the_results": {"notes": ["The remaining notes are on the crystal's structure and ground state.", "Without a U, the gap in r²SCAN of a compound with moments on an open d shell can be several times too narrow."]}, "run_times": {"this_property": ["Our DFT code, r²SCAN single point with density of states (14 atoms, 5×5×5 k-mesh, 10×10×10 k-mesh for the density of states, spin-polarised): 21 s on 16 vCPUs (AMD EPYC)."]}}